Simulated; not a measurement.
{"formula": "Rb2WS4", "space_group": "Pnma", "property": "surface energy and band edges", "of": {"face": "(1 0 0)", "termination": "RbS2, with S at 0.54 Å, half a plane of W at 0.92 Å and Rb at 2.91 Å beneath it as cut"}, "method": {"name": "r²SCAN+rVV10 on a slab, with HSE06 for the band edges that are marked so", "program": "dft", "known_error": "In our tests on ten faces, ionisation energies were on average 0.4 eV off in HSE06 and 0.8 in r²SCAN, and up to 1.1 and 1.7 too low (MgO), and seven faces' affinities 0.3 and 0.4 eV off on average, and up to 0.9 and 1.2; the surface energy is untested."}, "notes": ["The band edges are the crystal's own, and leave out the face's states in the gap.", "The cut isn't flat, but goes round some atoms.", "The cut breaks 23.1 Rb–S (3.31 to 3.96 Å) bonds per nm², for the two new faces together.", "The slab is bare and stoichiometric. A learned potential (PET-OMat) chose its cut and starting positions, from which r²SCAN+rVV10 relaxed it, with its middle held. A reconstruction may have been missed.", "The values leave out spin–orbit coupling.", "The remaining notes are on the crystal's structure and ground state.", "The gap in r²SCAN+rVV10 is typically 20 to 30% too narrow, by our tests."], "structure": {"cell": {"a": 9.624, "b": 6.993, "c": 12.384}, "sites": [["Rb", "4c", 0.0412, 0.25, 0.1664], ["Rb", "4c", 0.3404, 0.25, 0.8908], ["W", "4c", 0.2517, 0.25, 0.5727], ["S", "4c", 0.213, 0.25, 0.3984], ["S", "4c", 0.4764, 0.25, 0.6075], ["S", "8d", 0.1549, 0.503, 0.6438]], "relaxed_in": "r²SCAN+rVV10", "starting_structure": "a measured one from the Crystallography Open Database", "slab": {"atoms": 84, "thickness_A": 28.9, "surface_cell": {"a": 6.99, "b": 12.38, "gamma": 90.0}}}, "values": {"surface_energy_J_per_m2": 0.34, "ionisation_energy_eV": 5.88, "electron_affinity_eV": 3.7, "ionisation_energy_hse06_eV": 6.22, "electron_affinity_hse06_eV": 3.46, "gap_at_face_eV": 1.74, "filled_surface_states_above_valence_top_eV": 0.44, "tensile_surface_stress_averaged_over_directions_N_per_m": 0.1, "outer_atoms_move_out_from_slab_middle_A": {"S": -0.04, "Rb": 0.0}}, "ground_state": {"method": "r²SCAN+rVV10", "program": "dft", "energy_above_hull_meV_per_atom": 0, "magnetic_order": "none"}, "notes_on_the_results": {"notes": ["Another cut of this face gives 0.27 J/m²."]}, "run_times": {"this_property": ["The learned potential PET-OMat, first guess at the structure, which DFT may not use (28 atoms): 10 s on 4 vCPUs (AMD EPYC).", "The learned potential PET-OMat, screening and relaxations of candidate slabs, 3 runs (at most 128 atoms): from 2.5 min (1 face) to 13 min (13 faces) on 16 vCPUs (AMD EPYC), summing to 18 min.", "r²SCAN+rVV10 relaxation in a fixed cell (28 atoms, 6 k-points, cell with vacuum, 5 steps): 57 s on 4 vCPUs (Intel Xeon 6975P-C).", "r²SCAN+rVV10 relaxation in a fixed cell, 9 runs (6 k-points, cell with vacuum): from 32 s (56 atoms, 6 steps) to 85 s (84 atoms, 5 steps) on 16 vCPUs (AMD EPYC), summing to 8.2 min.", "r²SCAN+rVV10 single point, 4 runs (28 atoms): from 21 s (18 k-points) to 26 s (4 k-points, cell with vacuum) on 4 vCPUs (AMD EPYC), summing to 92 s.", "r²SCAN+rVV10 single point, 14 runs: from 8 s (56 atoms, 2 k-points, cell with vacuum) to 50 s (84 atoms, 6 k-points, cell with vacuum) on 16 vCPUs (AMD EPYC), summing to 6.3 min.", "r²SCAN+rVV10 single point with band energies, 5 runs (bands at 14 k-points, cell with vacuum): from 57 s (56 atoms, 9 k-points) to 2.1 min (84 atoms, 6 k-points) on 16 vCPUs (AMD EPYC), summing to 7.4 min.", "r²SCAN+rVV10 single point with band energies, 2 runs (28 atoms, bands at 1 k-point): 19 s (12 k-points) and 24 s (18 k-points) on 4 vCPUs (AMD EPYC).", "HSE06 single point with band energies (28 atoms, 12 k-points, bands at 1 k-point): 19 s on 32 vCPUs (AMD EPYC).", "HSE06 single point, 5 runs (cell with vacuum): from 33 s (28 atoms, 4 k-points) to 81 s (56 atoms, 2 k-points) on 16 vCPUs (AMD EPYC), summing to 5.5 min.", "Together these used 13 vCPU-hours.", "These runs were for 5 cuts of its faces together."]}}